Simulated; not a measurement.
{"formula": "KSbS2", "space_group": "C2/c", "property": "band gap under pressure", "method": {"name": "r²SCAN+rVV10, from cells of slightly less and more volume with the shape and atoms relaxed, at 0 K", "program": "dft", "known_error": "In our tests of r²SCAN on nine mostly stiff crystals without moments, the gap's dE/d ln V was on average 1.0 eV from the measured one and its dE/dP 7 meV per GPa, though a soft crystal's error per GPa can be many times that."}, "notes": ["The slopes leave out spin–orbit coupling, which can change them.", "The remaining notes are on the crystal's structure and ground state.", "The gap in r²SCAN+rVV10 is typically 20 to 30% too narrow, by our tests."], "structure": {"cell": {"a": 8.845, "b": 8.908, "c": 6.871, "beta": 122.15}, "sites": [["K", "4e", 0, 0.14, 0.25], ["Sb", "4e", 0, 0.5962, 0.25], ["S", "8f", 0.2037, 0.425, 0.2235]], "relaxed_in": "r²SCAN+rVV10", "starting_structure": "a calculated one from the Materials Project"}, "values": {"gap_slope_with_pressure_meV_per_GPa": -99.6, "gap_slope_with_log_volume_eV": 1.87, "least_direct_gap_slope_with_log_volume_eV": 2.3, "hydrostatic_bulk_modulus_GPa": 18.8}, "ground_state": {"method": "r²SCAN+rVV10", "program": "dft", "energy_above_hull_meV_per_atom": 0, "band_gap_eV": 1.7, "band_gap_with_spin_orbit_eV": 1.66, "magnetic_order": "none"}, "notes_on_the_results": {"notes": ["With 2% less and more volume (steps of 0.02 in ln V), and the shape and atoms relaxed, the pressure changes by +0.39 and −0.36 GPa, which is a bulk modulus of 18.8 GPa. Each 1% of volume changes a by 0.03%, b by 0.79% and c by 0.13%, and the angles too.", "The r²SCAN+rVV10 gap changes by −37 meV when squeezed and by +38 meV when stretched, so dE/d ln V is 1.87 eV and dE/dP is −99.6 meV per GPa.", "The least direct gap changes by −48 meV when squeezed and by +44 meV when stretched, so its dE/d ln V is 2.30 eV and its dE/dP is −122.4 meV per GPa."]}, "run_times": {"this_property": ["r²SCAN+rVV10 relaxation in a fixed cell, 9 runs (8 atoms, 175 k-points): from 9 s (3 steps) to 19 s (6 steps) on 16 vCPUs (AMD EPYC), summing to 2.0 min.", "r²SCAN+rVV10 single point with band energies, 3 runs (8 atoms, bands at 47 k-points): from 9 s (36 k-points) to 11 s (45 k-points) on 4 vCPUs (AMD EPYC), summing to 30 s.", "Together these used 34 vCPU-minutes."]}}